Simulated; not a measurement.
{"formula": "Li4PtHfO6", "space_group": "C2", "property": "band gap", "method": {"name": "HSE06, without phonons or spin–orbit coupling, but for the values that name the coupling", "program": "dft", "known_error": "We have no test on such crystals, and in our tests on nine compounds of Pd, Pt or Ir without moments, none an oxide, fluoride or chloride, HSE06 missed the measured gap by 0.3 eV on average, either way."}, "notes": ["If this gap lies between the filled and the empty d levels of Pt, excitations within that shell can absorb light far below it.", "The change that spin–orbit coupling makes to the gap is from HSE06 made self-consistent with it.", "Coordinates of k are in the reciprocal axes of the conventional cell."], "values": {"band_gap_eV": 4.08, "gap_type": "indirect", "valence_top_at": "zone-boundary point k = (0, 1, 0)", "conduction_bottom_at": "zone-boundary point k = (0, 1, 0.5)", "least_direct_gap_eV": 4.2, "least_direct_gap_at": "zone-boundary point k = (0, 1, 0.5)", "band_gap_with_spin_orbit_eV": 4.07, "least_direct_gap_with_spin_orbit_eV": 4.15}, "structure": {"cell": {"a": 5.175, "b": 9.014, "c": 5.188, "beta": 108.6}, "sites": [["Li", "2a", 0, 0, 0], ["Li", "2a", 0, 0.3141, 0], ["Li", "2a", 0, 0.6883, 0], ["Li", "2b", 0, 0.1642, 0.5], ["Pt", "2b", 0, 0.8313, 0.5], ["Hf", "2b", 0, 0.4989, 0.5], ["O", "4c", 0.2332, 0.6678, 0.7407], ["O", "4c", 0.2473, 0.8358, 0.2624], ["O", "4c", 0.2414, 0.9902, 0.7367]], "relaxed_in": "r²SCAN", "starting_structure": "a calculated one from the Open Quantum Materials Database"}, "ground_state": {"method": "r²SCAN", "program": "dft", "energy_above_hull_meV_per_atom": 21, "band_gap_eV": 2.74, "band_gap_with_spin_orbit_eV": 2.73, "magnetic_order": "none"}, "run_times": {"this_property": ["HSE06 single point with band energies, 2 runs (12 atoms): 11 s (36 k-points, bands at 2 k-points) and 36 s (100 k-points, bands at 7 k-points) on 16 vCPUs.", "HSE06+SOC single point with band energies (12 atoms, 36 k-points, bands at 2 k-points): 2.4 min on 16 vCPUs (Intel Xeon).", "Together these used 51 vCPU-minutes."]}}